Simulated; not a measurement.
{"formula": "TaMoO5", "space_group": "C2/c", "property": "electronic permittivity and Born charges", "method": {"name": "HSE06 perturbation theory, with the ions held, on the structure from r²SCAN+U (U = 2.7 eV on Mo), in its magnetic order", "program": "dft", "known_error": "In our tests of HSE06 on 15 magnetic insulators, beside four in which it gave no value or didn't finish, the electronic permittivity was typically 6% from the measured one, and no crystal's mean error was much over 10%, except in two compounds of Eu, whose values were 20 and 51% too high, but no tested crystal had a moment on a 4d or 5d metal."}, "notes": ["The indices and the reflectance, at normal incidence, hold well below the gap and above the vibrations, and the polarisability is by Clausius and Mossotti's relation. A single permittivity is a mean over directions, and the single index and the reflectance follow from the mean electronic permittivity. The principal indices are listed lowest first, and the birefringence is their spread.", "Tensors have x along a and y in the plane of a and b, and a Born tensor is that of the atom at its site's listed position, with a row for each direction of the field. An element's sites are numbered in the structure's order.", "The values leave out spin–orbit coupling.", "The remaining notes are on the crystal's structure and ground state.", "The gap in r²SCAN+U may be too narrow, but a U on Mo or W can also open a gap in a crystal that is really a metal.", "r²SCAN+U can choose the wrong magnetic order, or give one to a crystal that really has none.", "A U can give moments to a compound with one d electron that really has none, as it does the metal SrVO₃, and VO₂, whose ions really pair."], "caution": "Some of these results are doubtful; see the notes after them.", "structure": {"cell": {"a": 8.416, "b": 6.228, "c": 7.149, "beta": 115.06}, "sites": [["Ta", "4e", 0, 0.4705, 0.25], ["Mo", "4a", 0, 0, 0], ["O", "4e", 0, 0.1411, 0.25], ["O", "8f", 0.0171, 0.3168, 0.9534], ["O", "8f", 0.2424, 0.0309, 0.6309]], "relaxed_in": "r²SCAN+U (U = 2.7 eV on Mo)", "starting_structure": "a calculated one from the Alexandria database"}, "values": {"electronic_permittivity": 5.95, "refractive_index": 2.44, "principal_refractive_indices": [2.238, 2.368, 2.692], "birefringence": 0.454, "reflectance_below_the_gap": 0.175, "electronic_polarisability_Å3_per_formula_unit": 12.6, "electronic_permittivity_tensor": [[6.79, 0, 0.9], [0, 5.61, 0], [0.9, 0, 5.46]], "born_charges_e": [{"site": "Ta", "mean": 8.23, "tensor": [[10.05, 0, 1.43], [0, 7.21, 0], [1.83, 0, 7.43]]}, {"site": "Mo", "mean": 7.92, "tensor": [[9.32, -0.9, 1.89], [-0.12, 7.58, 1.24], [1.6, 0.41, 6.86]]}, {"site": "O1", "mean": -2.97, "tensor": [[-1.92, 0, 1.02], [0, -3.35, 0], [1.01, 0, -3.65]]}, {"site": "O2", "mean": -3.02, "tensor": [[-1.79, -0.79, 0.57], [-0.43, -4.42, 1.05], [0.52, 1.36, -2.84]]}, {"site": "O3", "mean": -3.57, "tensor": [[-6.93, -0.45, -2.73], [0.22, -1.3, 0.15], [-2.75, -0.21, -2.48]]}]}, "ground_state": {"method": "r²SCAN+U", "program": "dft", "energy_above_hull_meV_per_atom": 58, "magnetic_order": "ferromagnetic", "kind_of_order_is_decided_in_this_method": false}, "notes_on_the_results": {"notes": ["Where the gap without exact exchange is narrow or closed, as it is here, HSE06's electronic permittivity can be far off.", "The structure's stability wasn't tested in HSE06. In r²SCAN+U a vibration at Γ is imaginary, at 167i cm⁻¹.", "The remaining notes are on the crystal's structure and ground state.", "The magnetic order is undecided, since the lowest states are too close to rank with confidence.", "The gap depends on the order: in r²SCAN+U and on the same k-points, another state, with opposed spins and no net moment, has a gap that is 0.33 eV wider."]}, "run_times": {"this_property": ["HSE06 single point (14 atoms, 63 k-points, spin-polarised): 2.8 min on 16 vCPUs (Intel Xeon).", "HSE06 DFPT permittivity and Born charges with their ground state (14 atoms, 63 k-points, further k-points of its own for the field's response, spin-polarised): 6.6 min on 32 vCPUs (Intel Xeon).", "Together these used 4.3 vCPU-hours."]}}